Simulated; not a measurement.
{"formula": "Ba2ZnGa3", "space_group": "Fmmm", "property": "orbital make-up of the electronic states", "method": {"name": "r²SCAN, with Löwdin's projections of the states", "program": "our DFT code", "known_error": "In our tests on 61 crystals, our DFT code and VASP agreed within 0.05 eV on a centre and 1 point on a share nine times in ten, but another choice of orbitals often changes a share by 10 to 60% of itself, and typically moves a centre by 0.1 eV, or by 0.3 for an early metal's d and 0.7 for a metal's p."}, "notes": ["Our DFT code projects the states on free atoms' orbitals, made orthogonal by Löwdin's method, and our own script averages over energy, so counts and shares are approximate.", "A shell's centre is the mean energy of the middle 80% of its filled states, over all its element's atoms, and its marks are the means around their 10% and 90% points. Its count includes its share of the bonds, so a formally empty shell has one too.", "In our tests against measurement (in arXiv:1505.05245 and arXiv:2007.11150), r²SCAN put the d states of Zn and Cd 1.6 to 3.2 eV too high.", "Energies are from the Fermi level, and states are counted down to −17 eV. A shell may have gaps between its marks, so its centre is a mean and needn't be a level. Weight in a distant band can pull a mark far out, and the centre too.", "Densities of states are of both spins, and are converged to about 5%, except beside narrow peaks and in dips. Those at the Fermi level are averaged over about 0.1 eV, so beside a steep edge they take in its tail.", "The rest of the states lies in shells that aren't named, such as most elements' outer s, or in no orbital, as between the atoms. Most metals' empty p shells aren't projected on, so their neighbours' counts and shares take in part of that weight.", "The empty d shell of Ba is projected on for the shares, and not for the counts.", "The d shell of Ba is wide enough to take in part of the neighbours' states, so its weight at the Fermi level can be too high.", "These states are calculated without spin–orbit coupling, which would split Ba 5p."], "structure": {"cell": {"a": 8.83, "b": 10.214, "c": 15.279}, "sites": [["Ba", "8f", 0.25, 0.25, 0.25], ["Ba", "8h", 0, 0.247, 0], ["Zn", "8i", 0, 0, 0.167], ["Ga", "8i", 0, 0, 0.3339], ["Ga", "16n", 0.2477, 0, 0.4172]], "relaxed_in": "r²SCAN", "starting_structure": "a calculated one from the Alexandria database"}, "values": {"filled_shells": {"Ba 5p": {"electrons_per_atom": 6.0, "centre_eV": -13.74, "lower_mark_eV": -14.0, "upper_mark_eV": -13.4}, "Zn 3d": {"electrons_per_atom": 10.0, "centre_eV": -7.18, "lower_mark_eV": -7.4, "upper_mark_eV": -6.9}, "Ga 4s": {"electrons_per_atom": 1.3, "centre_eV": -6.05, "lower_mark_eV": -8.0, "upper_mark_eV": -2.4}, "Ga 4p": {"electrons_per_atom": 2.8, "centre_eV": -1.86, "lower_mark_eV": -6.8, "upper_mark_eV": -0.3}}, "states_at_the_fermi_level_per_eV_per_atom": 0.63, "mean_states_per_eV_per_atom_in_ranges_from_the_fermi_level": {"−1.5 to 0 eV": 0.69, "−0.3 to 0 eV": 0.7, "0 to 0.3 eV": 0.65, "0 to 1.5 eV": 0.5}, "shares_at_the_fermi_level_percent": {"Ga 4p": 55, "Ba 5d": 34, "Ga 4s": 2, "the rest": 10}, "states_at_the_fermi_level_per_eV_per_atom_of_its_element": {"Ba 5d": 0.63, "Zn 3d": 0.011, "Ga 4s": 0.02, "Ga 4p": 0.69}}, "ground_state": {"method": "r²SCAN", "program": "our DFT code", "energy_above_hull_meV_per_atom": 27, "magnetic_order": "none"}, "notes_on_the_results": {"notes": ["Within 1.5 eV of the Fermi level the density of states, per eV and atom and averaged over about 0.1 eV, is highest (1.05) at −0.60 eV. It stays above half of that from −1.48 to +0.53 eV. Within 1.5 eV of the Fermi level it is lowest (0.26) at the upper end of that range."]}, "run_times": {"this_property": ["Our DFT code, r²SCAN single point with density of states, 2 runs (12 atoms, 6×6×6 k-mesh, 11×11×11 k-mesh for the density of states): 38 to 51 s each on 16 vCPUs (AMD EPYC).", "Of these, the runs added for the analysis of the shells (methods run: r²SCAN) used 14 vCPU-minutes.", "Of these, the runs added for the analysis of the Fermi level (methods run: r²SCAN) used 10 vCPU-minutes.", "A calculation may also rest on runs that weren't added for it."]}}